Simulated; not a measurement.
{"formula": "Al4C2SeS", "space_group": "I-4", "property": "point defect", "of": {"defect": "F on Se's site"}, "method": {"name": "DD-RSH-CAM supercell at one k-point, with the atoms held where r²SCAN left them after a search in PBEsol, and corrected for its size", "program": "VASP 6.6.1, with our DFT code for the band gap and the permittivities, and pydefect 0.10.1 for the correction", "known_error": "Seventeen donors' levels were 0.19 eV from measured ones on average, but the six deeper than 0.1 eV were 0.4 off and the worst 1.7."}, "notes": ["Charges from +1 to −1 were calculated, in a supercell of 64 atoms whose images lie 10.2 Å apart. There, at one mean-value k-point, away from Γ, VASP relaxed eleven defect structures with PBEsol, and then, with r²SCAN, the best at each charge that the defect held. A relaxation stops, often at its first step in the second functional, once it is predicted to gain under 4 meV more in the first or 8 meV in the second, and that gain is counted. One that runs out of steps may have up to 50 meV left. The size correction (after Kumagai and Oba) uses a static permittivity of 9.1 to 10.9 by axis.", "Only the nearest neighbours are listed, so longer bonds may be left out.", "A shallow level's depth isn't the hybrid's own, since the model takes its mass and permittivity from the study in r²SCAN.", "The remaining notes are on the crystal's structure and ground state.", "The gap in r²SCAN is typically 20 to 30% too narrow, by our tests."], "values": {"host_band_gap_eV": 2.62, "stable_charges": [1, 0], "transition_levels": [{"charges": "+1/0", "above_valence_band_eV": 2.58, "below_conduction_band_eV": 0.04, "kind": "shallow donor"}]}, "structure": {"cell": {"a": 5.099, "c": 9.741}, "sites": [["Al", "8g", 0.1685, 0.2448, 0.1273], ["C", "2a", 0, 0, 0], ["C", "2c", 0, 0.5, 0.25], ["Se", "2b", 0, 0, 0.5], ["S", "2d", 0, 0.5, 0.75]], "relaxed_in": "r²SCAN", "starting_structure": "a calculated one from the Open Quantum Materials Database"}, "ground_state": {"method": "r²SCAN", "program": "our DFT code", "energy_above_hull_meV_per_atom": 8, "magnetic_order": "none"}, "notes_on_the_results": {"notes": ["VASP then ran DD-RSH-CAM on three of the defect's structures and on the perfect cell, with the atoms held. Those are the states that were stable in r²SCAN or might become so, and the hybrid hasn't tested any other charge. The valence-band top is the perfect cell's highest level, moved by r²SCAN's step from its k-point to the true top, and the gap of 2.6 eV is DD-RSH-CAM's by our DFT code. DD-RSH-CAM's share of exact exchange falls from 100% at short range to 16% at long range, which is the inverse of the crystal's electronic permittivity, and is half way between at 0.4 Å.", "As the Fermi level rises through the gap, the defect's charge goes from +1 to 0. (+1/0) is shallow: no deeper state of its electron was found, and a hydrogen-like model with a calculated band mass of 0.32 free-electron masses binds it by roughly 0.042 eV. No negative state was found to be stable in the gap (though the crossing (+1/−1) lies only 0.06 eV inside the conduction band).", "Counting from the valence-band top, the study from r²SCAN's energies, in HSE06's gap of 2.3 eV, has (+1/0) shallow, about 0.042 eV from the conduction-band bottom by a hydrogen-like model.", "At a charge of +1, it has 2 Al at 1.94 to 1.96 Å, where Se had 4 Al at 2.47 Å (of which 2 Al are now 3.10 to 3.13 Å away), and lies 0.6 Å off the site.", "At a charge of −1 the extra electrons spread widely from each of the search's usual starting structures that settled in PBEsol, whose conduction band lies too low. So three distorted starting structures were relaxed again at a k-point where that band lies 0.67 eV higher. The lowest structure that kept those electrons localised was relaxed in r²SCAN at the usual k-point, and kept them there too."]}, "run_times": {"this_property": ["Our DFT code, r²SCAN DFPT permittivity and Born charges with their ground state (8 atoms, 128 k-points, further k-points of its own for the field's response): 11 s on 16 vCPUs (AMD EPYC).", "Our DFT code, RPA@r²SCAN dielectric matrix at one q-point with its ground state (8 atoms, 9 k-points, 1,137 empty bands, 150 eV screening cutoff): 17 s on 16 vCPUs (AMD EPYC).", "Our DFT code, DD-RSH-CAM single point (8 atoms, 75 k-points): 24 s on 16 vCPUs (AMD EPYC).", "Our DFT code, DD-RSH-CAM's screened stand-in single point with band energies (8 atoms, 75 k-points, bands at 2 k-points): 33 s on 16 vCPUs (AMD EPYC).", "Our DFT code, r²SCAN single point (8 atoms, 75 k-points): 5 s on 4 vCPUs (AMD EPYC).", "Our DFT code, HSE06 single point with band energies (8 atoms, 75 k-points, bands at 2 k-points): 40 s on 16 vCPUs (AMD EPYC).", "Our DFT code, r²SCAN single point with band energies (8 atoms, 128 k-points, bands at 4 k-points): 7 s on 4 vCPUs (AMD EPYC).", "Our DFT code, r²SCAN DFPT Γ-point phonons, permittivity and Born charges with their ground state (8 atoms, 128 k-points, further k-points of its own for the field's response): 23 s on 16 vCPUs (AMD EPYC).", "pydefect, finite-size charge corrections, 15 runs: 2 to 5 s each on 4 vCPUs, summing to 37 s.", "Its runs, timed or not, include those on the perfect crystal, and the semilocal search for the defect's structures."]}}